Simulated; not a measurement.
{"fragment": "Co(tmeda)Cl2", "formula": "CoC6H16N2Cl2", "covered_by": "Cl*, 10 in the cell, or 6.4 a nm²", "abbreviations": {"tmeda": "tetramethylethylenediamine, C6H16N2"}, "face": "CoSi(100)", "about": "Part of a network of reactions for the thermal atomic layer deposition of CoSi on itself. The slab was cut from the crystal at rev-vdW-DF2's lattice (a = 4.419 Å), and is 7.5 Å thick, with its lowest 50% of atoms held and Co and Si outermost. In rev-vdW-DF2 it had the lowest surface energy, by only 1 to 3%, of 29 endings of 6 low-index faces that aren't polar, each in its smallest cell, at chemical potentials midway between those of the film's equilibria with its two neighbouring solids. In rev-vdW-DF2's tests of this slab with Cl, CO and an adatom, a finer k-mesh than the energies' moved an energy of adsorption by up to 0.008 eV (0.5%), a wider cell (where the site was the same) by 0.005 eV (0.3%), and more held layers by 0.01 eV (0.7%), where the percentages are of those energies' mean size. The clean slab has no moment in rev-vdW-DF2, but r²SCAN+rVV10 has a magnetic state that is 20 meV an atom lower, which isn't used.", "method": "Plane-wave PAW DFT in our DFT code. rev-vdW-DF2 made the structures and vibrations, from starts that learned potentials proposed, and r²SCAN+rVV10, optB88-vdW and RPBE are single points on those structures. optB88-vdW is close kin to rev-vdW-DF2, so their agreement shows little. RPBE has no dispersion, so it binds large fragments too weakly, to the slab and to each other. A star marks what is adsorbed. Energies are electronic, with no zero-point energy unless they say so. PET-MAD ran with D3 dispersion. The slab is Co64Si64, with its lowest 64 atoms held, in a cell of 1.56 nm² by 30 Å, with a dipole correction. Its k-mesh is 2×2 shifted for structures and 2×2 shifted for energies, which are extrapolated from a Gaussian smearing of 0.2 eV. Each energy had a search for lower electronic states. rev-vdW-DF2's also tested for a magnet, and the other methods have spin only where it found one. In a bond or a structure the slab's atoms are marked (s) and the layer's (l), and z is from the slab's highest atom under the layer alone. Atoms count as bonded within 1.22 times the sum of their covalent radii plus 0.1 Å, and hollows of different stacking aren't told apart. Wavenumbers are with the slab held still, so by the reduced mass the stretch of a bond to one of its atoms is too low, by up to about half where that atom is much the lighter. The layer is held still too, so the stretch of a heavy atom's bond to one of its light atoms can be several times too low. The layer's copies are spectators, and whatever the equation names is added to them. Every structure has that same count, which stay whole on the slab but are arranged anew, and its energy is taken against the layer alone, as its own search arranged it, which needn't be the lowest way. What is added can squeeze the spectators into the rest of a small cell, which can cost more than on a wide face at this coverage. Only a metal atom that is added, bare or in a complex, may bond to spectators, and not if one of its ligands is their like. Any other bond to one counts as another species, and so as another step. Whether such a layer would form, or last at a process's temperature, isn't tested here.", "the_layer_alone_in_rev-vdW-DF2": {"copies_by_their_bonds": {"Cl to 1 Co and 1 Si": 6, "Cl to 1 Co": 2, "Cl to 1 Si": 2}}, "known_errors": ["Against 9 binding energies of H, O and small molecules on Ru, Rh and Ir, derived from measurements, the mean absolute error was 0.33 eV (29% of the mean size) in rev-vdW-DF2, 0.49 (43%) in r²SCAN+rVV10, 0.33 (29%) in optB88-vdW and 0.29 (25%) in RPBE. In rev-vdW-DF2, all of them were too strong. RPBE's error is mostly that of NH₃ and two alkanes, which it binds too weakly or not at all. In rev-vdW-DF2, 7 differences between them of over 0.2 eV (0.61 on average) were 25% off, and 100% had the right sign. So rev-vdW-DF2 missed our pass mark (0.2 eV and 25%, with differences under 50% off and 85% right in sign). Trends between faces are barely tested. No measured case had a halogen, a precursor or a large ligand, or was on Mo or a compound.", "In all 26 whole reactions that were checked against tabulated enthalpies (of metal halides, carbonyls and RuO₄), all four methods put the way from the gaseous precursor to the film too far uphill, by a mean 1.6 to 1.9 eV a molecule (47% to 57% of the mean size). Their spread doesn't show this error, and how it's shared among the steps is unknown.", "That check is of clean faces. Among spectators only two values were checked, water's binding among O on Ru and CO's barrier to burning among O on Rh (with 0.44 of a layer, against the measured 0.5), and the mean absolute error was 0.18 eV (20% of the mean size) in rev-vdW-DF2, 0.33 (37%) in r²SCAN+rVV10, 0.18 (21%) in optB88-vdW and 0.27 (30%) in RPBE. These are too few for a pass.", "A lower arrangement may exist. A fragment that is no step's reactant has seldom had such a start.", "Of 161 random states and tops on covered faces, a search twice as long from another seed found one lower by over 0.1 eV for 29 (18%), by 1.12 eV at most, and only a higher one for 25. It found one for 1 of the 2 that had none.", "In 14 random cases with no spin in the narrower cells, VASP's r²SCAN+rVV10 gave the saddles' heights over their two ends within 0.008 eV of this program's on average (1.0% of their mean size), and 0.04 eV at worst."], "search": "The learned potential PET-MAD relaxed 56 starts, and then 48 changes to the lowest. The starts brought the free molecule down onto the layer or into a hole in it, or took its poses from the clean face, so a lower form may lie behind a barrier. One more had DFT's state on the clean face, held while the spectators settled. Some were set aside, as it bonded to a spectator (2 starts). Another learned potential relaxed the lowest again. DFT relaxed 7 of the proposed structures. The given state is from one that was taken from the path of a step.", "reaction": "Co(tmeda)Cl2(g) → Co(tmeda)Cl2*", "its_energy_eV": {"covered": {"rev-vdW-DF2": -1.29, "optB88-vdW": -1.51, "RPBE": 1.68, "range": "3.19 eV, 214% of their mean size (0.22 eV without RPBE)", "signs": "differ, but only by RPBE's"}, "clean": {"rev-vdW-DF2": -3.72, "optB88-vdW": -3.66, "RPBE": -1.14}}, "rise_from_the_clean_face_eV": {"rev-vdW-DF2": 2.43, "optB88-vdW": 2.15, "RPBE": 2.83, "range": "0.68 eV, 28% of their mean size (0.28 eV without RPBE)", "signs": "agree"}, "in_rev-vdW-DF2": {"bonded": "Co to 1 Si; Cl to 1 Co (×2)", "bonded_on_the_clean_face": "Co to 2 Co and 2 Si; N to 1 Co; Cl to 1 Co (×2)", "bonds_to_the_slab_Å": {"Co1–Si(s)": [2.5], "Cl26–Co(s)": [2.2], "Cl27–Co(s)": [2.24]}, "own_bonds_Å": {"Co1–N6": 2.11, "C2–N6": 1.48, "N6–C7": 1.48, "N6–C11": 1.49, "C11–C14": 1.51, "Co1–N17": 2.29, "C14–N17": 1.48, "N17–C18": 1.48, "N17–C22": 1.48, "Co1–Cl26": 2.19, "Co1–Cl27": 2.28}, "bader_charge_e": 0.13, "bader_charges_e": {"Co1": 0.81, "C2": 0.29, "N6": -0.95, "C7": 0.29, "C11": 0.3, "C14": 0.32, "N17": -0.94, "C18": 0.29, "C22": 0.3, "Cl26": -0.47, "Cl27": -0.49}, "work_function_eV": {"the_layer_alone": 6.02, "with_it": 4.58}, "moment_of_the_cell_μB": 2.61, "wavenumbers_cm-1": "59 63 72 82 90 101 117 124 132 152 195 213 218 227 228 263 264 284 292 304 324 327 336 374 403 438 445 458 488 580 762 789 919 937 986 993 1005 1028 1050 1082 1084 1105 1146 1169 1192 1218 1230 1262 1273 1333 1368 1391 1392 1414 1420 1422 1424 1430 1435 1440 1443 1446 1449 1458 1468 2885 2895 2903 2919 2926 2930 2981 3005 3010 3012 3015 3018 3056 3057 3066 3068", "to_the_nearest_spectators_Å": ["Cl26–Cl(l) 3.26", "C18–Cl(l) 3.35", "Cl27–Cl(l) 3.36"], "structure_Å": "Co1 0.00 0.00 2.11; C2 -2.56 -1.18 2.98; H3 -2.85 -0.13 3.11; H4 -2.75 -1.47 1.94; H5 -3.17 -1.82 3.64; N6 -1.12 -1.34 3.28; C7 -0.73 -2.75 3.04; H8 -0.87 -3.00 1.98; H9 -1.37 -3.42 3.64; H10 0.32 -2.90 3.30; C11 -0.90 -1.01 4.72; H12 -1.14 -1.89 5.34; H13 -1.60 -0.21 4.99; C14 0.53 -0.56 4.95; H15 0.70 -0.36 6.03; H16 1.24 -1.34 4.64; N17 0.82 0.65 4.15; C18 2.26 0.95 4.18; H19 2.84 0.09 3.82; H20 2.58 1.19 5.21; H21 2.47 1.81 3.53; C22 0.12 1.83 4.71; H23 0.39 2.72 4.13; H24 -0.97 1.71 4.66; H25 0.42 1.97 5.76; Cl26 -1.00 1.93 1.89; Cl27 1.91 -1.22 1.84; Si(s) -0.38 -0.92 -0.19; Co(s) -1.32 1.24 -0.18; Co(s) 1.79 -1.88 -0.29; Cl(l) -4.25 1.72 1.89; Cl(l) 4.72 1.22 1.91; Cl(l) 2.19 -4.57 1.91"}, "notes": ["Co(tmeda)Cl2* is bound differently on the clean face (Co to 2 Co and 2 Si; N to 1 Co; Cl to 1 Co (×2)), so the two faces' values are of unlike states."], "doubts": ["Some of these results are doubtful; see the notes after them."], "notes_on_the_results": {"doubts": ["Co(tmeda)Cl2*, with the layer, moves an atom of the slab by about 1.18 Å, so it doesn't simply lie on the face as that was cut.", "Co(tmeda)Cl2* has a moment, but r²SCAN+rVV10 would make the whole slab a magnet. So that method ran without spin, and its energy includes rev-vdW-DF2's change with spin, of -0.40 eV.", "Co(tmeda)Cl2* on the clean face has a moment, but r²SCAN+rVV10 would make the whole slab a magnet. So that method ran without spin, and its energy includes rev-vdW-DF2's change with spin, of -0.00 eV."]}, "run_times": ["a search for a fragment's layers with the learned potential PET-MAD (152 atoms): 6,152 s on 16 vCPUs (AMD EPYC).", "anneals by molecular dynamics, and relaxations with a learned potential, and not DFT (138 atoms): 116 s on one shared H100.", "relaxations with a learned potential, and not DFT, 2 runs (138 to 165 atoms): 2 s each on one shared H100.", "rev-vdW-DF2 relaxation of a slab in our DFT code, 12 runs (138 to 165 atoms): 131 to 5,312 s each on 16 vCPUs (AMD EPYC, Intel Xeon).", "rev-vdW-DF2 single point on a slab in our DFT code, with a search for lower electronic states, 8 runs (138 to 165 atoms): 67 to 2,400 s each on 16 vCPUs (AMD EPYC, Intel Xeon).", "a search for a fragment's poses with the learned potential PET-MAD (155 atoms): 836 s on 16 vCPUs (AMD EPYC).", "a search for a fragment's poses among spectators with the learned potential PET-MAD (165 atoms): 1,594 s on 16 vCPUs (AMD EPYC).", "a search for spectators' places around a held fragment with the learned potential PET-MAD (165 atoms): 252 s on 16 vCPUs (AMD EPYC).", "r²SCAN+rVV10 single point on a slab in our DFT code, with a search for lower electronic states, 3 runs (138 to 165 atoms): 334 to 774 s each on 16 vCPUs (AMD EPYC).", "optB88-vdW single point on a slab in our DFT code, with a search for lower electronic states, 3 runs (138 to 165 atoms): 75 to 1,445 s each on 16 vCPUs (AMD EPYC).", "RPBE single point on a slab in our DFT code, with a search for lower electronic states, 3 runs (138 to 165 atoms): 50 to 1,407 s each on 16 vCPUs (AMD EPYC).", "rev-vdW-DF2 force constants of an adsorbate by finite differences in our DFT code, 5 runs (165 atoms): 1,666 to 2,315 s each on 16 vCPUs (AMD EPYC).", "rev-vdW-DF2 relaxation with a molecule's height held in our DFT code, with the learned potential PET-MAD choosing the steps, 2 runs (165 atoms): 1,429 to 1,765 s each on 16 vCPUs (AMD EPYC)."]}